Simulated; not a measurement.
{"formula": "LiTlS", "space_group": "P4/nmm", "property": "point defect", "of": {"defect": "interstitial H"}, "method": {"name": "DD-RSH-CAM supercell at one k-point, with the atoms held where r²SCAN+rVV10 left them after a search in PBEsol, and corrected for its size", "program": "VASP 6.6.1, with our DFT code for the band gap and the permittivities, and pydefect 0.10.1 for the correction", "known_error": "Hydrogen's levels were 0.13 eV from measured ones on average in eight semiconductors."}, "notes": ["Charges from +1 to −1 were calculated, in a supercell of 48 atoms whose images lie 11.1 Å apart. There, at one mean-value k-point, away from Γ, VASP relaxed ten defect structures with PBEsol, and then, with r²SCAN+rVV10, the best at each charge that the defect held. A relaxation stops, often at its first step in the second functional, once it is predicted to gain under 4 meV more in the first or 8 meV in the second, and that gain is counted. One that runs out of steps may have up to 50 meV left. The size correction (after Kumagai and Oba) uses a static permittivity of 12 to 83 by axis.", "Only its likeliest places were calculated, so a lower one may have been missed. Only the nearest neighbours are listed, so longer bonds may be left out.", "The remaining notes are on the crystal's structure and ground state.", "The gap in r²SCAN+rVV10 is typically 20 to 30% too narrow, by our tests.", "With spin–orbit coupling a gap in r²SCAN+rVV10 is usually too narrow, so it needn't be nearer the real one than the gap without."], "caution": "Some of these results are doubtful; see the notes after them.", "structure": {"origin_choice": 2, "cell": {"a": 3.919, "c": 8.35}, "sites": [["Li", "2a", 0.75, 0.25, 0], ["Tl", "2c", 0.25, 0.25, 0.3427], ["S", "2c", 0.25, 0.25, 0.8288]], "relaxed_in": "r²SCAN+rVV10", "starting_structure": "a calculated one, made by putting other elements into a structure from the Materials Project or the Crystallography Open Database and relaxing it with the learned potential PET-OMat"}, "values": {"host_band_gap_eV": 1.73, "stable_charges": [1, -1], "further_charges_may_be_stable": true, "transition_levels": [{"charges": "+1/-1", "above_valence_band_eV": 1.69, "below_conduction_band_eV": 0.04}]}, "ground_state": {"method": "r²SCAN+rVV10", "program": "our DFT code", "energy_above_hull_meV_per_atom": 34, "magnetic_order": "none"}, "notes_on_the_results": {"notes": ["VASP then ran DD-RSH-CAM on three of the defect's structures and on the perfect cell, with the atoms held. Those are the states that were stable in r²SCAN or might become so, and the hybrid hasn't tested any other charge. The valence-band top is the perfect cell's highest level, moved by r²SCAN's step from its k-point to the true top, and the gap of 1.7 eV is DD-RSH-CAM's by our DFT code. These values leave out spin–orbit coupling, which narrows the ground state's gap by 0.15 eV. DD-RSH-CAM's share of exact exchange falls from 100% at short range to 14% at long range, which is the inverse of the crystal's electronic permittivity, and is half way between at 0.4 Å.", "As the Fermi level rises through the gap, the defect's charge goes from +1 to −1. (+1/−1) lies 1.69 eV above the valence-band top and 0.04 eV below the conduction-band bottom. It takes more than one electron at once, but there the charge 0 lies 0.03 eV higher by a hydrogen-like estimate, so near that a negative U isn't shown.", "Counting from the valence-band top, the study from r²SCAN+rVV10's energies, in HSE06's gap of 1.5 eV, has (+1/−1) at 1.40 eV. That puts (+1/−1) 0.11 eV below HSE06's conduction-band bottom.", "At a charge of +1, it has 1 S at 1.36 Å. At a charge of −1, it has 4 Tl at 2.26 to 2.29 Å.", "The level (+1/−1) lies so near the conduction-band bottom that the charge −1 may not be stable."]}, "run_times": {"this_property": ["Our DFT code, r²SCAN DFPT permittivity and Born charges with their ground state (6 atoms, 128 k-points, further k-points of its own for the field's response): 49 s on 4 vCPUs (Intel Xeon).", "Our DFT code, RPA@r²SCAN dielectric matrix at one q-point with its ground state (6 atoms, 4 k-points, 1,151 empty bands, 150 eV screening cutoff): 13 s on 16 vCPUs (Intel Xeon).", "Our DFT code, DD-RSH-CAM single point (6 atoms, 128 k-points): 21 s on 16 vCPUs (Intel Xeon).", "Our DFT code, DD-RSH-CAM's screened stand-in single point with band energies (6 atoms, 128 k-points, bands at 4 k-points): 48 s on 16 vCPUs (Intel Xeon).", "Our DFT code, r²SCAN single point, 2 runs (6 atoms): 5 s (64 k-points) and 7 s (294 k-points) on 4 vCPUs (Intel Xeon).", "Our DFT code, r²SCAN single point with band energies, 4 runs (6 atoms): from 5 s (64 k-points, bands at 20 k-points) to 8 s (64 k-points, bands at 64 k-points) on 4 vCPUs (Intel Xeon), summing to 24 s.", "Our DFT code, HSE06 single point with band energies (6 atoms, 128 k-points, bands at 4 k-points): 35 s on 16 vCPUs (Intel Xeon).", "Our DFT code, r²SCAN DFPT Γ-point phonons, permittivity and Born charges with their ground state (6 atoms, 128 k-points, further k-points of its own for the field's response): 31 s on 16 vCPUs (Intel Xeon).", "Our DFT code, r²SCAN DFPT Γ-point phonons with their ground state (6 atoms, 432 k-points): 33 s on 16 vCPUs (Intel Xeon).", "pydefect, finite-size charge corrections, 12 runs: 2 to 3 s each on 4 vCPUs (AMD EPYC), summing to 31 s.", "Its runs, timed or not, include those on the perfect crystal, and the semilocal search for the defect's structures."]}}